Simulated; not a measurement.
{"formula": "LiSc(CN2)2", "space_group": "Pbcn", "property": "refractive index and optical absorption", "method": {"name": "r²SCAN by independent particles, moved to HSE06's gap, without excitons, local fields, phonons or spin–orbit coupling", "program": "dft", "known_error": "In our tests on 54 crystals with direct gaps over 1.2 eV, it missed the refractive index measured below the gap by 3% on average, while Abbe numbers were about a quarter too high, and absorption near the edge was often only half the measured."}, "notes": ["Local fields, which are strong in a molecule or a molecular ion, would lower the index most along its bonds, and can halve the birefringence.", "Coordinates of k are in the reciprocal axes of the conventional cell.", "The remaining notes are on the crystal's structure and ground state.", "The gap in r²SCAN is typically 20 to 30% too narrow, by our tests."], "values": {"refractive_index_at_long_wavelengths": 2.04, "electronic_permittivity": 4.16, "refractive_index_at_589_nm": 2.11, "refractive_index_at_589_nm_by_polarisation": {"along a": 2.62, "along b": 1.79, "along c": 1.81}, "birefringence_at_long_wavelengths": 0.752, "birefringence_at_589_nm": 0.828, "abbe_number": 21, "onset_of_direct_absorption_at_1_per_μm_eV": 4.28, "onset_above_band_gap_eV": 0.11, "onset_of_direct_absorption_at_10_per_μm_eV": 4.6, "direct_absorption_at_589_nm_per_μm": 0, "efficiency_of_an_ideal_solar_cell_0.5_μm_thick_by_direct_absorption_percent": 0.0}, "structure": {"cell": {"a": 9.603, "b": 6.65, "c": 5.756}, "sites": [["Li", "4c", 0, 0.1138, 0.25], ["Sc", "4c", 0, 0.6324, 0.25], ["C", "8d", 0.2511, 0.1205, 0.5843], ["N", "8d", 0.1255, 0.1315, 0.5963], ["N", "8d", 0.1208, 0.3918, 0.072]], "relaxed_in": "r²SCAN", "starting_structure": "a guess, made by putting other elements into another crystal's structure, and relaxing or resizing it with learned potentials"}, "ground_state": {"method": "r²SCAN", "program": "dft", "energy_above_hull_meV_per_atom": 0, "magnetic_order": "none"}, "notes_on_the_results": {"notes": ["Every transition is moved up by 0.95 eV, which makes the least direct gap 4.24 eV, as in HSE06. The band gap in HSE06 is 4.18 eV, and without phonons nothing is absorbed between the two.", "The transition across r²SCAN's least direct gap, at a point near k = (0.17, 0, 0), is weak: its Kane energy 2|p|²/m is 0.32 eV, as a mean over polarisations (0.00 along a, 0.39 along b and 0.56 along c). That is summed over the 2 transitions within about 0.03 eV of the lowest. The first transition at that point whose mean Kane energy is 1 eV or more lies 0.40 eV higher.", "Some polarisation reaches 1 per μm at 4.26 eV, and at 4.41 eV all of them do, a spread of 0.15 eV. By axis, it is first reached at 4.41 eV along a, 4.27 eV along b and 4.26 eV along c.", "Up to 11 eV, the mean ε₂, smoothed by 0.1 eV, has 5 peaks, of which the lowest in energy and the most prominent are 6.1 at 5.3 eV, 5.9 at 5.8 eV, 5.6 at 6.7 eV and 3.8 at 9.6 eV.", "The onsets share the error of HSE06's gap. In our tests on crystals other than halides to which it gave 4 to 6 eV, HSE06 missed 14 measured band gaps by 0.4 eV on average, nearly always too narrow, and 28 edges of absorption by as much, either way."]}, "run_times": {"this_property": ["HSE06 single point with band energies (32 atoms, 18 k-points, bands at 9 k-points): 19 s on 16 vCPUs (AMD EPYC).", "r²SCAN single point with independent-particle optics (32 atoms, 48 k-points, 24-point k-mesh for the optics, 189 bands, k·p interpolation between the k-points): 2.1 min on 4 vCPUs (Intel Xeon).", "r²SCAN single point with independent-particle optics (32 atoms, 48 k-points, 1 k-point for the optics, 67 empty bands): 38 s on 4 vCPUs (Intel Xeon).", "Together these used 16 vCPU-minutes."]}}